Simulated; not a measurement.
{"formula": "Np2NCl3", "space_group": "C2/m", "property": "magnetic ground state among collinear orders", "method": {"name": "r²SCAN+U (U = 1 eV on Np)", "program": "dft", "known_error": "Our tests don't give its error for the magnetic order of a compound of Np or Pu, and it can choose the wrong order, or give one to a crystal that really has none."}, "notes": ["The moments are spins alone, and a site's is that within a sphere whose radius is about 0.4 of its atom's shortest bond.", "A label such as Np1 counts that element's sites, in the structure's order.", "The values with spin–orbit coupling rest on a further run, with no atom moved and the spins started along c. All the others leave it out. A small change in an actinide's spin doesn't show that the coupling matters little.", "The moments on neptunium are the spins alone, without the orbital moment, which opposes the spin and is usually as large or larger. The real moments on neptunium, and their order, may be quite different, or they may vanish.", "With spin–orbit coupling a gap in r²SCAN+U is usually too narrow, so it needn't be nearer the real one than the gap without."], "caution": "Some of these results are doubtful; see the notes after them.", "values": {"magnetic_order": "antiferromagnetic", "kind_of_order_is_decided_in_this_method": true, "net_moment_μB_per_formula_unit": 0.0, "site_moments_μB": {"Np1": [3.27, -3.27], "Np2": [3.4, -3.4], "N": [0.1, -0.1]}, "with_spin_orbit": {"sizes_of_spin_moments_μB": {"Np": {"from": 3.13, "to": 3.27}}}, "without_it_on_the_same_k_points": {"sizes_of_spin_moments_μB": {"Np": {"from": 3.27, "to": 3.4}}}, "list_of_orders": [{"order": "the ground state's order (spins opposed in all of the Np1–Np2 pairs at 3.84 Å, none at 3.87 Å, half of the Np2–Np2 pairs at 4.67 Å, none of the Np1–Np2 pairs at 6.10 Å and none at 7.09 Å)", "energy_meV_per_magnetic_atom": -6.2}, {"order": "spins opposed in all of the Np1–Np2 pairs at 3.84 Å, none at 3.87 Å, half of the Np2–Np2 pairs at 4.67 Å, all of the Np1–Np2 pairs at 6.10 Å and all at 7.09 Å", "energy_meV_per_magnetic_atom": -5.9}, {"order": "spins opposed in all of the Np1–Np2 pairs at 3.84 Å, none at 3.87 Å, half of the Np2–Np2 pairs at 4.67 Å, none of the Np1–Np2 pairs at 6.10 Å and all at 7.09 Å", "energy_meV_per_magnetic_atom": -5.9}, {"order": "parallel spins", "energy_meV_per_magnetic_atom": 0}]}, "structure": {"cell": {"a": 16.014, "b": 4.04, "c": 10.589, "beta": 118.2}, "sites": [["Np", "4i", 0.0899, 0, 0.4521], ["Np", "4i", 0.3669, 0, 0.2072], ["N", "4i", 0.0728, 0, 0.6555], ["Cl", "4i", 0.1646, 0, 0.0173], ["Cl", "4i", 0.2746, 0, 0.3863], ["Cl", "4i", 0.4457, 0, 0.7569]], "relaxed_in": "r²SCAN+U (U = 1 eV on Np)", "starting_structure": "a calculated one from the Alexandria database"}, "ground_state": {"method": "r²SCAN+U", "program": "dft", "energy_above_hull_meV_per_atom": 0}, "notes_on_the_results": {"notes": ["By their coarse meshes of k-points, the list's energies can be several meV off.", "Spins are parallel out to 3.47 Å, and opposed in half of the Np1–Np2 pairs at 3.85 Å and in half at 3.90 Å. The pairs that Cl bridges at over 140° are Np–Cl–Np at 6.11 Å (155°), all parallel.", "This is the lowest state found from 33 collinear starts. The list's distances and energies, per Np, are from rougher runs with fewer k-points, on the structure relaxed from parallel spins. With the two compared states relaxed and with the full k-points, this state lies 6.7 meV per Np below parallel spins. The list leaves out further states, from −5.6 up.", "An order of the f orbitals strains the crystal by up to 0.2% and shifts atoms by up to 0.06 Å, which is averaged out in the structure that is given. Before that averaging, Np2 has 2 N at 2.37 and 2.45 Å.", "The electrons with a U may settle in several states, and this is the lowest that a search found in this cell. The orbitals with a U have less symmetry than the starting structure, and the atoms were free to follow."]}}